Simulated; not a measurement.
{"material": "amorphous C₅₆Si₄₄ at 2.484 g/cm³", "family": "covalent amorphous films", "design": {"base": "C", "second": "Si", "second_percent": 44, "third": null, "third_percent": 0, "fourth": null, "fourth_percent": 0, "packing": 94}, "nominal_atomic_percent": {"C": 56.0, "Si": 44.0}, "method": "One cell of this glass, which learned potentials quenched from the melt and DFT then relaxed. One cell's values scatter about the glass's. Springs hindered gas molecules from forming while it was hot, and where there is Si they also hinder any O from bonding to C or H. The density is an input. So fast a quench leaves far more dangling bonds than a real film has, and the composition may really crystallise or unmix. VASP then calculated the cells in r²SCAN+rVV10 at one k-point, without spin. A cell counts as relaxed if no force is over 0.15 eV/Å. A learned potential proposes how the ions follow a strain or a field, and directions in which it slides are pinned. That can leave one cell's modulus a fifth too high. The moduli are Voigt's averages, an upper bound. Neighbours are counted within 0.4 Å of the sum of their covalent radii but not across four-membered rings, and their means are over the atoms other than hydrogen. The mean bond length averages each kind of bond's median, and leaves out bonds to hydrogen. The formation energy is from the elements' crystals and molecules, whose runs had their own cutoff and k-meshes, with no correction. The electrons' responses are plain r²SCAN's. The spectrum is of independent electrons on a finer mesh, with the empty bands raised by HSE06's shift. The index is at 633 nm, from ε∞ in a finite field, with that spectrum's dispersion. A defect's absorption can pull a cell's index below √ε∞.", "check_against_measurements": {"summary": "Against measurements on deposited films, at their measured densities, this method's mean error, and its root-mean-square error in a change, were: Young's modulus 15% high and 31% (9 cases, and 4 with no value); index 31% high and 76% (10 cases, and 7 with no value); dielectric constant κ 4% low and 23% (13 cases, and 1 with no value). Over amorphous materials of all sorts, they were 1% high and 2% for 50 bond lengths, and 1% high and 13% for 53 coordination numbers. The index did no better than predicting no change. No formation energy or thermal conductivity was compared.", "properties": {"Young's modulus": {"bar": "missed, with an error in a change of 31%, against a bar of 22% and 143% for predicting no change", "least_change_taken_as_resolved": "37%"}, "dielectric constant κ": {"bar": "missed, with an error in a change of 23%, against a bar of 15% and 40% for predicting no change", "least_change_taken_as_resolved": "27%"}, "mean bond length": {"bar": "missed, with an error in a change of 2.7% among films, against a bar of 2% and 22% for predicting no change", "least_change_taken_as_resolved": "4%"}, "mean coordination number": {"bar": "missed, with an error in a change of 13% (15% among films), against a bar of 10% and 69% for predicting no change", "least_change_taken_as_resolved": "17%"}}, "failed": {"refractive index": "an error in a change of 76%, against a bar of 3.5% and 18% for predicting no change"}}, "atoms_in_the_cell": {"C": 56, "Si": 44}, "density_g_per_cm3": 2.484, "youngs_modulus_gpa": 234.791, "mean_coordination": 3.76, "mean_bond_length_angstrom": 1.894, "formation_energy_ev_per_atom": 0.37, "pressure_gpa": -9.855, "bulk_modulus_gpa": 114.695, "shear_modulus_gpa": 101.306, "failures": [], "structure_from_the_learned_potential": {"cubic_cell_side_angstrom": 10.846, "positions_angstrom": {"C": [[0.54, 5.26, 7.172], [2.963, 0.174, 2.926], [2.909, 7.753, 1.74], [10.822, 8.542, 4.229], [1.973, 6.694, 9.792], [4.499, 4.13, 5.468], [7.502, 5.73, 4.964], [9.827, 5.183, 6.736], [5.057, 10.675, 6.298], [2.349, 0.866, 0.209], [2.748, 8.296, 6.105], [7.732, 9.071, 3.179], [4.767, 5.388, 2.231], [2.394, 0.236, 4.298], [1.604, 0.471, 8.272], [5.125, 10.236, 1.142], [2.439, 3.364, 8.875], [1.328, 2.964, 5.742], [9.528, 0.804, 2.141], [4.647, 2.261, 1.425], [10.809, 6.943, 1.46], [7.401, 3.127, 6.841], [5.768, 7.514, 10.74], [1.601, 8.338, 7.137], [6.057, 5.74, 7.8], [9.359, 10.05, 5.92], [7.885, 7.181, 5.608], [3.393, 6.276, 9.896], [4.729, 9.035, 3.93], [6.361, 9.824, 5.946], [2.463, 6.886, 3.03], [7.624, 9.599, 9.731], [8.443, 4.656, 9.348], [4.331, 2.779, 5.239], [9.587, 3.006, 4.298], [10.757, 0.179, 2.147], [3.349, 5.129, 5.089], [2.139, 3.113, 2.957], [9.824, 7.475, 8.722], [9.618, 6.56, 0.955], [4.557, 1.101, 9.352], [7.136, 1.819, 6.532], [6.662, 0.982, 3.737], [5.625, 7.042, 7.651], [5.333, 3.978, 10.19], [5.174, 7.592, 4.425], [7.053, 10.134, 8.613], [6.992, 6.545, 10.679], [3.827, 9.344, 9.13], [10.015, 0.502, 10.131], [9.922, 0.377, 5.05], [7.075, 1.525, 0.488], [0.709, 9.174, 10.358], [7.563, 8.562, 1.924], [0.188, 5.368, 4.132], [10.269, 2.509, 7.651]], "Si": [[3.557, 9.814, 5.339], [0.412, 3.617, 3.578], [6.201, 7.935, 6.051], [0.446, 10.431, 3.896], [1.95, 9.551, 8.635], [3.945, 10.641, 10.584], [9.302, 4.83, 4.92], [8.927, 6.321, 9.979], [7.765, 10.67, 6.887], [7.799, 6.735, 1.546], [8.757, 1.109, 0.471], [3.853, 9.451, 2.349], [4.255, 6.737, 0.833], [10.796, 1.061, 8.61], [1.39, 7.655, 0.39], [3.111, 5.03, 3.155], [6.705, 5.087, 9.534], [10.475, 2.083, 5.784], [6.388, 9.995, 4.061], [1.474, 4.872, 5.561], [8.874, 8.597, 4.577], [0.892, 6.833, 8.279], [5.11, 10.582, 8.245], [6.341, 4.66, 6.243], [10.793, 8.628, 6.152], [1.101, 3.507, 7.652], [2.697, 1.592, 9.263], [0.685, 10.829, 0.382], [3.668, 4.494, 9.464], [8.93, 3.834, 7.828], [9.726, 9.219, 9.684], [0.595, 6.998, 3.266], [5.969, 1.059, 1.906], [5.583, 2.123, 10.454], [3.411, 7.035, 4.87], [4.655, 7.656, 9.178], [2.908, 1.686, 1.832], [5.664, 1.475, 5.424], [6.496, 9.131, 0.47], [5.008, 3.978, 1.155], [9.292, 6.981, 6.929], [8.712, 1.32, 3.788], [6.235, 6.26, 3.396], [2.607, 2.155, 4.694]]}}, "structure_relaxed_by_dft": {"cubic_cell_side_angstrom": 10.846, "positions_angstrom": {"C": [[0.524, 5.256, 7.165], [2.98, 0.173, 2.926], [2.899, 7.773, 1.736], [10.814, 8.528, 4.223], [1.951, 6.713, 9.775], [4.49, 4.138, 5.477], [7.49, 5.707, 4.951], [9.812, 5.155, 6.726], [5.061, 10.67, 6.306], [2.372, 0.866, 0.204], [2.738, 8.311, 6.099], [7.739, 9.05, 3.186], [4.756, 5.393, 2.222], [2.353, 0.236, 4.295], [1.617, 0.482, 8.234], [5.141, 10.242, 1.143], [2.463, 3.354, 8.809], [1.301, 2.986, 5.66], [9.515, 0.826, 2.167], [4.665, 2.262, 1.417], [10.81, 6.92, 1.452], [7.405, 3.11, 6.837], [5.768, 7.51, 10.75], [1.613, 8.345, 7.135], [6.051, 5.729, 7.799], [9.351, 10.014, 5.933], [7.882, 7.158, 5.622], [3.36, 6.28, 9.879], [4.734, 9.059, 3.937], [6.375, 9.805, 5.956], [2.453, 6.877, 3.023], [7.672, 9.586, 9.75], [8.416, 4.599, 9.365], [4.342, 2.778, 5.237], [9.564, 2.994, 4.309], [10.744, 0.198, 2.177], [3.324, 5.132, 5.068], [2.17, 3.122, 2.936], [9.829, 7.384, 8.715], [9.619, 6.497, 0.949], [4.575, 1.096, 9.347], [7.16, 1.785, 6.545], [6.653, 0.996, 3.749], [5.612, 7.042, 7.654], [5.305, 3.986, 10.212], [5.171, 7.592, 4.438], [7.087, 10.129, 8.63], [6.987, 6.521, 10.685], [3.826, 9.346, 9.148], [10.145, 0.862, 10.23], [9.888, 0.364, 5.07], [7.093, 1.59, 0.512], [0.638, 9.226, 10.37], [7.578, 8.545, 1.922], [0.17, 5.37, 4.133], [10.265, 2.511, 7.614]], "Si": [[3.573, 9.84, 5.346], [0.448, 3.579, 3.662], [6.192, 7.923, 6.055], [0.436, 10.434, 3.921], [1.955, 9.57, 8.622], [3.959, 10.653, 10.59], [9.301, 4.818, 4.909], [8.891, 6.26, 9.995], [7.778, 10.657, 6.906], [7.821, 6.694, 1.551], [8.799, 1.242, 0.492], [3.848, 9.455, 2.352], [4.255, 6.753, 0.848], [10.815, 1.116, 8.626], [1.354, 7.695, 0.391], [3.095, 5.013, 3.146], [6.676, 5.08, 9.527], [10.45, 2.071, 5.776], [6.396, 10.005, 4.064], [1.441, 4.922, 5.545], [8.88, 8.548, 4.587], [0.866, 6.806, 8.263], [5.121, 10.567, 8.251], [6.335, 4.648, 6.242], [10.793, 8.595, 6.15], [1.089, 3.497, 7.596], [2.718, 1.582, 9.242], [0.662, 0.058, 0.396], [3.664, 4.5, 9.429], [8.927, 3.828, 7.82], [9.717, 9.046, 9.618], [0.581, 6.984, 3.262], [5.974, 1.061, 1.913], [5.569, 2.135, 10.459], [3.401, 7.041, 4.829], [4.664, 7.662, 9.188], [2.928, 1.683, 1.821], [5.684, 1.467, 5.429], [6.507, 9.123, 0.478], [5.054, 3.97, 1.187], [9.281, 6.94, 6.918], [8.693, 1.321, 3.811], [6.254, 6.285, 3.405], [2.616, 2.154, 4.66]]}}, "run_times": ["melt and quenches on learned NEPs in LAMMPS, and an anneal on PET-MAD-S 1.6, 6 runs (100 atoms): 2,305 to 5,041 s each on 4 vCPUs (AMD EPYC, Intel Xeon).", "r²SCAN+rVV10 relaxation in VASP, 6 runs (100 atoms): 484 to 1,353 s each on 16 vCPUs (AMD EPYC).", "r²SCAN response to a field in VASP, with no result, 2 runs: 66 to 96 s each on 16 vCPUs (AMD EPYC).", "r²SCAN+rVV10 elastic constants in VASP, 6 runs (100 atoms): 553 to 1,432 s each on 16 vCPUs (AMD EPYC, Intel Xeon).", "HSE06 levels in VASP, 4 runs (100 atoms): 92 to 742 s each on 16 vCPUs (AMD EPYC).", "r²SCAN optical spectrum in VASP, 4 runs (100 atoms): 479 to 765 s each on 16 vCPUs (AMD EPYC).", "r²SCAN response to a field in VASP, 2 runs (100 atoms): 2,164 to 2,662 s each on 16 vCPUs (AMD EPYC).", "r²SCAN+rVV10 force constants in VASP, 2 runs (100 atoms): 475 to 682 s each on 16 vCPUs (AMD EPYC, Intel Xeon)."]}